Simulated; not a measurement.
{"formula": "SnO", "space_group": "Pmn2_1", "property": "self-trapping of a carrier as a small polaron", "of": {"carrier": "hole"}, "method": {"name": "r²SCAN+rVV10 supercell at one k-point, searched from several distortions in PBEsol, with the carrier's self-interaction avoided by taking its energy from an orbital of the distorted, neutral cell and its forces from a run with a twentieth of it", "program": "VASP 6.6.1, with our DFT code for the permittivities", "known_error": "In 34 cases in oxides and halides, of which only three were free holes, it agreed with measurement on whether a carrier traps itself."}, "notes": ["A starting distortion around a single atom was calculated for Sn and O.", "The values leave out spin–orbit coupling.", "The remaining notes are on the crystal's structure and ground state.", "A real form can lie above another if it is made at high pressure or temperature. DFT can also misrank two forms, as r²SCAN puts rutile above anatase, and hcp Co above bcc.", "The gap in r²SCAN+rVV10 is typically 20 to 30% too narrow, by our tests."], "caution": "The crystal's structure or ground state is in some doubt; see the notes after the results.", "values": {"trapping_energy_eV": 0.0}, "structure": {"cell": {"a": 3.303, "b": 5.757, "c": 4.001}, "sites": [["Sn", "2a", 0, 0.2295, 0], ["O", "2a", 0, 0.8936, 0.2156]], "relaxed_in": "r²SCAN+rVV10", "starting_structure": "a calculated one from the Materials Project"}, "ground_state": {"method": "r²SCAN+rVV10", "program": "our DFT code", "energy_above_hull_meV_per_atom": 130, "magnetic_order": "none"}, "notes_on_the_results": {"notes": ["The supercell has 48 atoms, and its images lie 9.9 Å apart. In that cell, at one mean-value k-point, away from Γ, VASP relaxed four starting distortions with PBEsol, in which none bound the hole, and then the likeliest of them with r²SCAN+rVV10. In r²SCAN+rVV10, at that k-point, the undistorted cell's highest filled orbital is 59% on Sn and 41% on O, counting only what lies within spheres about the atoms.", "No self-trapped hole was found. From the likeliest starting structure it spread too far to count as localised in both functionals, even when the forces that it exerts on the atoms were artificially increased. So the trapping energy is given as 0. A large polaron, wider than the cell, isn't ruled out.", "The remaining notes are on the crystal's structure and ground state.", "Another structure of this formula, a measured one (COD 1100021) in space group P4/nmm, lies 91 meV per atom below the crystal."]}, "run_times": {"this_property": ["Our DFT code, r²SCAN single point, 2 runs (4 atoms): 3 s (120 k-points) and 7 s (490 k-points) on 4 vCPUs (Intel Xeon 6975P-C).", "Our DFT code, r²SCAN single point with band energies, 3 runs (4 atoms, 120 k-points): from 3 s (bands at 20 k-points) to 8 s (bands at 151 k-points) on 4 vCPUs, summing to 15 s.", "Our DFT code, r²SCAN DFPT Γ-point phonons, permittivity and Born charges with their ground state (4 atoms, 180 k-points, further k-points of its own for the field's response): 30 s on 4 vCPUs (Intel Xeon 6975P-C)."]}}